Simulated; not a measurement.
{"material": "amorphous Al₀.₆Hf₀.₄O₁.₇ on SiGe", "family": "amorphous insulators on silicon, germanium and other cubic channels", "design": {"channel": "SiGe", "host": "Al", "guest": "Hf", "share": 0.4, "nitrogen": 0}, "what": "one periodic stack of amorphous Al₀.₆Hf₀.₄O₁.₇ and SiGe(001), with two interfaces", "formula": "Al30Hf20Ge44O101Si44", "method": "A stack is periodic, with two abrupt interfaces on SiGe(001), and has no native oxide, interlayer, hydrogen or fixed charge. The insulator has just enough extra anions to take the electrons of the faces' cut bonds. The channel is an unstrained, ordered cell of eight atoms, and not a random alloy. The insulator was melted and quenched between the faces by the learned potential PET-MAD, with every mass set to 25 u, under restraints that keep the channel whole, its back bonds free of anions, the anions apart and the film unpolarised. Then r²SCAN relaxed it for up to about eight steps at one k-point, with the channel's inner planes held, and lined up the two sides by the potentials at their atoms. The insulator's edges are medians over 6 cells of the glass alone, which PET-MAD quenched and r²SCAN relaxed. They are from PBE0 with 1/ε∞ of exact exchange, in one snapshot of PET-MAD's zero-point and 300 K vibrations. The channel's edges are HSE06's at r²SCAN's lattice, with the valence edge raised as spin–orbit coupling raises r²SCAN's. The code is our DFT code, but for the channel's lattice and spin–orbit shift and the glass's ε∞, which are VASP's.", "check_against_measurements": {"summary": "This method failed its check, against internal photoemission from one group on 12 channels and photoemission from seven groups on silicon. Between channels, a change in the insulator's conduction edge over the channel's valence edge was 0.68 eV off (root mean square), where 0.5 was allowed and predicting no change gives 0.70. A change of insulator was 0.69 eV off for electrons, against 0.64, and 0.87 for holes, against 0.92. Without silica, both were about twice as far off as predicting no change. Against internal photoemission, the conduction edges of insulators other than silica lay 0.5 eV too low on silicon, on average, and 0.5 eV too high on germanium. Barriers for holes were 0.7 eV too high on average, and Al₂O₃'s and HfO₂'s on silicon 0.9 to 2.3 eV too high. Nine of the alloy channels weren't compared, SiGe among them. The channel's gap, which the barrier for electrons subtracts, is unchecked, as are the density, the permittivity and the bonds.", "properties": {}}, "caveats": ["The potential feels no long-range field, and it sets where the ions near the interface end up, and so the interface's dipole. Melting eight pairs again in r²SCAN moved their mean barriers by up to 0.7 eV, and the standard errors leave that out.", "A stack has a gap if r²SCAN gives it over 0.3 eV at its one k-point. The others are averaged in, and the mean is unsound if they are the majority.", "By our own rule, a cell is partly crystallised if its cations' strongest Bragg peak is over half a perfect crystal's. Glassy ones have 0.15 to 0.4 of it, and some lie between.", "The hybrid's gaps of these glasses can miss those of real films by about 2 eV either way. Silica's is 9.9 eV against a measured 8.9 (Afanas'ev and Stesmans, 2000)."], "this_stack": {"electron_barrier_ev": 2.452, "hole_barrier_ev": 3.483, "r2scan_gap_at_one_k_point_ev": 0.763}, "mean_of_all_stacks": {"electron_barrier_ev": 2.112, "hole_barrier_ev": 3.82, "percent_with_a_gap": 100.0}, "partly_crystallised": false, "strongest_bragg_peak_of_the_cations": 0.254, "mean_atom_of_the_channel_faces": {"bonds_to_insulator_anions": 1.938, "bonds_to_insulator_cations": 0.0, "bonds_along_the_face": 0.0, "share_with_under_four_bonds": 0.062}, "largest_force_left_ev_angstrom": 0.101, "quench_ps": 14.1, "structure_from_learned_potential": {"lattice_angstrom": [[11.106, 0.0, 0.0], [0.0, 11.106, 0.0], [0.0, 0.0, 31.218]], "sites_fractional": [["Si", 0.9951, 0.9816, 0.4403], ["Ge", 0.28, 0.2584, 0.4393], ["Si", 0.0029, 0.4644, 0.4531], ["Ge", 0.2586, 0.7718, 0.4348], ["Si", 0.4854, 0.9584, 0.458], ["Ge", 0.7601, 0.2466, 0.4625], ["Si", 0.4902, 0.4714, 0.4495], ["Ge", 0.7759, 0.7707, 0.4467], ["Si", 0.1252, 0.3699, 0.3998], ["Ge", 0.399, 0.1101, 0.3991], ["Si", 0.114, 0.8745, 0.392], ["Ge", 0.3916, 0.6206, 0.4023], ["Si", 0.6336, 0.3687, 0.405], ["Ge", 0.8783, 0.1348, 0.4047], ["Si", 0.6208, 0.8789, 0.404], ["Ge", 0.8861, 0.6108, 0.4067], ["Si", 0.0025, 0.2484, 0.3562], ["Ge", 0.2501, 0.0059, 0.3548], ["Si", 0.9955, 0.7379, 0.3553], ["Ge", 0.2489, 0.5044, 0.3575], ["Si", 0.509, 0.2525, 0.3567], ["Ge", 0.7476, 0.0062, 0.359], ["Si", 0.5069, 0.7515, 0.357], ["Ge", 0.7475, 0.5006, 0.3589], ["Si", 0.1223, 0.125, 0.3113], ["Ge", 0.3778, 0.375, 0.3113], ["Si", 0.1223, 0.625, 0.3113], ["Ge", 0.3778, 0.875, 0.3113], ["Si", 0.6223, 0.125, 0.3113], ["Ge", 0.8778, 0.375, 0.3113], ["Si", 0.6223, 0.625, 0.3113], ["Ge", 0.8778, 0.875, 0.3113], ["Si", 0.0027, 0.0, 0.2668], ["Ge", 0.2472, 0.25, 0.2668], ["Si", 0.0027, 0.5, 0.2668], ["Ge", 0.2472, 0.75, 0.2668], ["Si", 0.5027, 0.0, 0.2668], ["Ge", 0.7472, 0.25, 0.2668], ["Si", 0.5027, 0.5, 0.2668], ["Ge", 0.7472, 0.75, 0.2668], ["Si", 0.1223, 0.375, 0.2224], ["Ge", 0.3778, 0.125, 0.2224], ["Si", 0.1223, 0.875, 0.2224], ["Ge", 0.3778, 0.625, 0.2224], ["Si", 0.6223, 0.375, 0.2224], ["Ge", 0.8778, 0.125, 0.2224], ["Si", 0.6223, 0.875, 0.2224], ["Ge", 0.8778, 0.625, 0.2224], ["Si", 0.0027, 0.25, 0.1779], ["Ge", 0.2472, 0.0, 0.1779], ["Si", 0.0027, 0.75, 0.1779], ["Ge", 0.2472, 0.5, 0.1779], ["Si", 0.5027, 0.25, 0.1779], ["Ge", 0.7472, 0.0, 0.1779], ["Si", 0.5027, 0.75, 0.1779], ["Ge", 0.7472, 0.5, 0.1779], ["Si", 0.1223, 0.125, 0.1334], ["Ge", 0.3778, 0.375, 0.1334], ["Si", 0.1223, 0.625, 0.1334], ["Ge", 0.3778, 0.875, 0.1334], ["Si", 0.6223, 0.125, 0.1334], ["Ge", 0.8778, 0.375, 0.1334], ["Si", 0.6223, 0.625, 0.1334], ["Ge", 0.8778, 0.875, 0.1334], ["Si", 0.0018, 0.0018, 0.0872], ["Ge", 0.2456, 0.2519, 0.0876], ["Si", 0.0036, 0.5007, 0.0881], ["Ge", 0.2478, 0.7497, 0.0908], ["Si", 0.5066, 0.0, 0.09], ["Ge", 0.7499, 0.2473, 0.0877], ["Si", 0.5093, 0.4927, 0.0886], ["Ge", 0.7541, 0.7452, 0.087], ["Si", 0.1196, 0.3765, 0.0425], ["Ge", 0.3882, 0.1328, 0.0469], ["Si", 0.1281, 0.8768, 0.0452], ["Ge", 0.3802, 0.6202, 0.0503], ["Si", 0.6319, 0.3746, 0.0412], ["Ge", 0.8846, 0.1317, 0.0409], ["Si", 0.628, 0.8757, 0.0459], ["Ge", 0.8904, 0.6272, 0.0401], ["Si", 0.9868, 0.2751, 0.9947], ["Ge", 0.2789, 0.9886, 0.0032], ["Si", 0.0439, 0.7325, 0.9989], ["Ge", 0.2444, 0.5165, 0.0019], ["Si", 0.5277, 0.2287, 1.0], ["Ge", 0.7355, 0.0167, 0.9983], ["Si", 0.4801, 0.7656, 0.0103], ["Ge", 0.7745, 0.4848, 0.9947], ["O", 0.3977, 0.7156, 0.5589], ["O", 0.3744, 0.8606, 0.9999], ["O", 0.4637, 0.262, 0.9537], ["O", 0.1741, 0.2353, 0.871], ["O", 0.3226, 0.1325, 0.5664], ["Hf", 0.6905, 0.9274, 0.8842], ["Hf", 0.3555, 0.1549, 0.8166], ["O", 0.3864, 0.1594, 0.7268], ["O", 0.3485, 0.5559, 0.6168], ["Al", 0.6418, 0.5658, 0.6445], ["O", 0.0779, 0.5343, 0.489], ["O", 0.2865, 0.3269, 0.7996], ["O", 0.2439, 0.8111, 0.6246], ["Hf", 0.6735, 0.5584, 0.8839], ["O", 0.0641, 0.0027, 0.905], ["O", 0.0022, 0.2307, 0.6351], ["Al", 0.4959, 0.7597, 0.9161], ["O", 0.6111, 0.6991, 0.753], ["Hf", 0.9823, 0.1586, 0.6987], ["O", 0.1239, 0.0386, 0.5949], ["O", 0.4589, 0.939, 0.5863], ["O", 0.6089, 0.1136, 0.9812], ["O", 0.4137, 0.8, 0.7403], ["O", 0.8598, 0.0277, 0.5871], ["O", 0.999, 0.8131, 0.9596], ["O", 0.7144, 0.5361, 0.947], ["O", 0.1736, 0.5156, 0.7599], ["Hf", 0.9326, 0.8395, 0.6963], ["Hf", 0.5692, 0.1287, 0.6882], ["Al", 0.3084, 0.4329, 0.758], ["Hf", 0.0943, 0.5807, 0.7082], ["O", 0.689, 0.888, 0.5774], ["Al", 0.5169, 0.6247, 0.7904], ["O", 0.8969, 0.2681, 0.7352], ["O", 0.1651, 0.1784, 0.7017], ["Al", 0.7585, 0.2584, 0.7617], ["Al", 0.3384, 0.6345, 0.865], ["O", 0.7246, 0.4763, 0.7466], ["O", 0.0994, 0.7682, 0.6954], ["O", 0.6599, 0.7128, 0.6642], ["O", 0.2232, 0.2247, 0.49], ["O", 0.6453, 0.5885, 0.821], ["O", 0.4338, 0.1805, 0.6478], ["O", 0.6249, 0.1157, 0.8847], ["O", 0.3458, 0.9011, 0.4555], ["Al", 0.6215, 0.2511, 0.8507], ["O", 0.3324, 0.7662, 0.899], ["O", 0.4495, 0.8009, 0.6615], ["O", 0.8449, 0.4879, 0.872], ["Hf", 0.2909, 0.9847, 0.6099], ["O", 0.2334, 0.7368, 0.4909], ["O", 0.8121, 0.3081, 0.5609], ["O", 0.529, 0.5041, 0.6807], ["Hf", 0.6839, 0.3033, 0.6026], ["O", 0.9211, 0.646, 0.7215], ["O", 0.5025, 0.3787, 0.5901], ["O", 0.5314, 0.5209, 0.4957], ["Hf", 0.1729, 0.0945, 0.5278], ["O", 0.5851, 0.6208, 0.5944], ["Al", 0.1095, 0.9638, 0.7859], ["O", 0.4624, 0.4894, 0.7653], ["O", 0.6967, 0.9393, 0.8208], ["O", 0.8645, 0.8547, 0.8833], ["Al", 0.7871, 0.9586, 0.6313], ["Al", 0.9498, 0.3251, 0.5376], ["O", 0.0307, 0.419, 0.8354], ["O", 0.5611, 0.1772, 0.5733], ["Al", 0.8857, 0.3398, 0.8518], ["O", 0.6978, 0.1858, 0.6499], ["Al", 0.3457, 0.8532, 0.7897], ["Hf", 0.5779, 0.8262, 0.7079], ["O", 0.4968, 0.0851, 0.4838], ["O", 0.9219, 0.3648, 0.481], ["Hf", 0.4586, 0.5258, 0.556], ["Al", 0.2773, 0.6819, 0.5965], ["Al", 0.2575, 0.0654, 0.7285], ["O", 0.9218, 0.2147, 0.8801], ["O", 0.14, 0.6314, 0.9829], ["O", 0.3394, 0.0418, 0.8703], ["O", 0.2027, 0.097, 0.7853], ["O", 0.5251, 0.7065, 0.967], ["Al", 0.9378, 0.9209, 0.9272], ["Al", 0.3062, 0.2445, 0.6798], ["Hf", 0.2296, 0.919, 0.8908], ["Al", 0.1049, 0.3553, 0.6228], ["O", 0.0583, 0.2085, 0.9573], ["O", 0.8889, 0.664, 0.8149], ["Al", 0.5816, 0.4312, 0.7286], ["Hf", 0.2825, 0.8088, 0.6923], ["O", 0.3811, 0.3774, 0.4528], ["Hf", 0.46, 0.0999, 0.9155], ["Al", 0.9549, 0.7876, 0.8437], ["O", 0.5107, 0.8707, 0.5027], ["Al", 0.4105, 0.2421, 0.5943], ["O", 0.2849, 0.9918, 0.6751], ["O", 0.97, 0.9137, 0.811], ["O", 0.5976, 0.3868, 0.8822], ["O", 0.7513, 0.7528, 0.5014], ["O", 0.2795, 0.484, 0.8663], ["Al", 0.9732, 0.5627, 0.8494], ["Hf", 0.4183, 0.4066, 0.9076], ["Al", 0.1308, 0.7901, 0.5327], ["O", 0.8897, 0.022, 0.6725], ["Hf", 0.5745, 0.0295, 0.5404], ["O", 0.7312, 0.4451, 0.6353], ["Hf", 0.7806, 0.6381, 0.7631], ["O", 0.8635, 0.8187, 0.6415], ["O", 0.0622, 0.4087, 0.5683], ["O", 0.3006, 0.4751, 0.5368], ["O", 0.2089, 0.8815, 0.8278], ["Al", 0.1518, 0.5138, 0.5381], ["O", 0.2956, 0.0226, 0.947], ["O", 0.4187, 0.2469, 0.874], ["O", 0.0848, 0.4651, 0.6623], ["O", 0.7537, 0.0981, 0.7704], ["O", 0.6202, 0.2742, 0.7284], ["O", 0.5234, 0.9244, 0.9157], ["O", 0.5415, 0.182, 0.8072], ["O", 0.9948, 0.0043, 0.7427], ["O", 0.883, 0.3688, 0.9793], ["Hf", 0.826, 0.8965, 0.5324], ["Al", 0.1835, 0.3683, 0.8415], ["Hf", 0.5617, 0.7975, 0.6098], ["O", 0.0192, 0.1827, 0.5442], ["O", 0.2253, 0.9071, 0.7487], ["O", 0.7296, 0.0316, 0.5093], ["O", 0.3187, 0.4605, 0.9566], ["O", 0.3906, 0.6998, 0.816], ["O", 0.9932, 0.8478, 0.5378], ["Al", 0.3707, 0.5143, 0.6697], ["O", 0.7568, 0.2992, 0.8195], ["O", 0.4376, 0.9816, 0.8009], ["Al", 0.986, 0.1146, 0.5956], ["O", 0.7948, 0.978, 0.9455], ["O", 0.6375, 0.9514, 0.6568], ["Al", 0.8429, 0.9677, 0.7773], ["O", 0.4743, 0.5848, 0.893], ["O", 0.2574, 0.3006, 0.6263], ["Al", 0.5953, 0.0352, 0.7884], ["O", 0.088, 0.0158, 0.4775], ["O", 0.7997, 0.842, 0.7434], ["O", 0.3306, 0.3889, 0.7033], ["O", 0.2453, 0.909, 0.5421], ["Al", 0.0577, 0.1732, 0.9019], ["O", 0.0586, 0.6862, 0.8668], ["O", 0.6408, 0.7487, 0.8896], ["O", 0.1492, 0.6575, 0.5644], ["O", 0.8898, 0.8912, 0.4589], ["O", 0.5769, 0.9951, 0.7335], ["Al", 0.3639, 0.8215, 0.517], ["O", 0.2769, 0.6241, 0.6932]]}, "structure_after_r2scan": {"lattice_angstrom": [[11.106, 0.0, 0.0], [0.0, 11.106, 0.0], [0.0, 0.0, 31.218]], "sites_fractional": [["Si", 0.9915, 0.9814, 0.4394], ["Ge", 0.2641, 0.2741, 0.4424], ["Si", 0.998, 0.4731, 0.4519], ["Ge", 0.2665, 0.781, 0.4346], ["Si", 0.4886, 0.9483, 0.4541], ["Ge", 0.7529, 0.2495, 0.4596], ["Si", 0.4873, 0.4729, 0.4491], ["Ge", 0.7742, 0.7726, 0.4457], ["Si", 0.1191, 0.3778, 0.3984], ["Ge", 0.3608, 0.1351, 0.3942], ["Si", 0.1097, 0.8684, 0.3934], ["Ge", 0.3899, 0.6229, 0.4035], ["Si", 0.6316, 0.3711, 0.4055], ["Ge", 0.8783, 0.1369, 0.405], ["Si", 0.6254, 0.8778, 0.4012], ["Ge", 0.8808, 0.6124, 0.4057], ["Si", 0.0013, 0.2477, 0.3559], ["Ge", 0.2415, 0.9962, 0.3534], ["Si", 0.9937, 0.7365, 0.3546], ["Ge", 0.2508, 0.5063, 0.3571], ["Si", 0.5104, 0.2528, 0.3575], ["Ge", 0.7519, 0.0081, 0.3579], ["Si", 0.5065, 0.7498, 0.3566], ["Ge", 0.7447, 0.4983, 0.3578], ["Si", 0.1223, 0.125, 0.3113], ["Ge", 0.3778, 0.375, 0.3113], ["Si", 0.1223, 0.625, 0.3113], ["Ge", 0.3778, 0.875, 0.3113], ["Si", 0.6223, 0.125, 0.3113], ["Ge", 0.8778, 0.375, 0.3113], ["Si", 0.6223, 0.625, 0.3113], ["Ge", 0.8778, 0.875, 0.3113], ["Si", 0.0027, 0.0, 0.2668], ["Ge", 0.2472, 0.25, 0.2668], ["Si", 0.0027, 0.5, 0.2668], ["Ge", 0.2472, 0.75, 0.2668], ["Si", 0.5027, 0.0, 0.2668], ["Ge", 0.7472, 0.25, 0.2668], ["Si", 0.5027, 0.5, 0.2668], ["Ge", 0.7472, 0.75, 0.2668], ["Si", 0.1223, 0.375, 0.2224], ["Ge", 0.3778, 0.125, 0.2224], ["Si", 0.1223, 0.875, 0.2224], ["Ge", 0.3778, 0.625, 0.2224], ["Si", 0.6223, 0.375, 0.2224], ["Ge", 0.8778, 0.125, 0.2224], ["Si", 0.6223, 0.875, 0.2224], ["Ge", 0.8778, 0.625, 0.2224], ["Si", 0.0027, 0.25, 0.1779], ["Ge", 0.2472, 0.0, 0.1779], ["Si", 0.0027, 0.75, 0.1779], ["Ge", 0.2472, 0.5, 0.1779], ["Si", 0.5027, 0.25, 0.1779], ["Ge", 0.7472, 0.0, 0.1779], ["Si", 0.5027, 0.75, 0.1779], ["Ge", 0.7472, 0.5, 0.1779], ["Si", 0.1223, 0.125, 0.1334], ["Ge", 0.3778, 0.375, 0.1334], ["Si", 0.1223, 0.625, 0.1334], ["Ge", 0.3778, 0.875, 0.1334], ["Si", 0.6223, 0.125, 0.1334], ["Ge", 0.8778, 0.375, 0.1334], ["Si", 0.6223, 0.625, 0.1334], ["Ge", 0.8778, 0.875, 0.1334], ["Si", 0.9987, 0.0036, 0.0876], ["Ge", 0.2426, 0.2542, 0.0883], ["Si", 0.9998, 0.503, 0.0877], ["Ge", 0.2457, 0.7512, 0.0912], ["Si", 0.5039, 0.0017, 0.09], ["Ge", 0.7484, 0.2486, 0.0878], ["Si", 0.5059, 0.4949, 0.0892], ["Ge", 0.7516, 0.7474, 0.0873], ["Si", 0.1158, 0.3772, 0.0425], ["Ge", 0.3814, 0.1326, 0.0469], ["Si", 0.1226, 0.8769, 0.046], ["Ge", 0.3763, 0.6207, 0.0504], ["Si", 0.6277, 0.3761, 0.0416], ["Ge", 0.8817, 0.1328, 0.0401], ["Si", 0.6234, 0.8756, 0.0457], ["Ge", 0.8831, 0.6286, 0.0391], ["Si", 0.9829, 0.2779, 0.9942], ["Ge", 0.2738, 0.9846, 0.0047], ["Si", 0.0367, 0.7362, 0.9992], ["Ge", 0.2359, 0.5201, 0.0029], ["Si", 0.5216, 0.2304, 0.0016], ["Ge", 0.7282, 0.0189, 0.9998], ["Si", 0.4755, 0.7653, 0.0103], ["Ge", 0.7682, 0.4832, 0.9947], ["O", 0.3916, 0.7121, 0.5631], ["O", 0.3692, 0.8582, 0.9983], ["O", 0.4562, 0.2658, 0.9558], ["O", 0.1617, 0.2302, 0.8667], ["O", 0.3135, 0.1322, 0.5629], ["Hf", 0.6736, 0.9266, 0.8855], ["Hf", 0.3355, 0.1549, 0.8202], ["O", 0.3726, 0.1578, 0.7209], ["O", 0.3339, 0.5507, 0.6165], ["Al", 0.6297, 0.5645, 0.6454], ["O", 0.0788, 0.5457, 0.4859], ["O", 0.2751, 0.3277, 0.799], ["O", 0.2317, 0.8135, 0.6231], ["Hf", 0.66, 0.559, 0.8841], ["O", 0.0513, 0.0046, 0.9042], ["O", 0.9847, 0.2344, 0.6335], ["Al", 0.4839, 0.7591, 0.9172], ["O", 0.5953, 0.7066, 0.7534], ["Hf", 0.9667, 0.1614, 0.6968], ["O", 0.1124, 0.0481, 0.5956], ["O", 0.4402, 0.9292, 0.577], ["O", 0.6017, 0.1156, 0.9823], ["O", 0.3971, 0.8037, 0.739], ["O", 0.847, 0.0262, 0.587], ["O", 0.9923, 0.8157, 0.959], ["O", 0.7055, 0.5312, 0.9464], ["O", 0.1587, 0.5126, 0.7578], ["Hf", 0.9164, 0.8332, 0.6935], ["Hf", 0.5485, 0.129, 0.6878], ["Al", 0.2946, 0.4312, 0.7567], ["Hf", 0.0796, 0.5802, 0.7066], ["O", 0.6721, 0.8864, 0.5749], ["Al", 0.5034, 0.6264, 0.79], ["O", 0.8766, 0.2629, 0.7345], ["O", 0.1483, 0.1823, 0.7011], ["Al", 0.7422, 0.2491, 0.7632], ["Al", 0.3264, 0.6344, 0.8649], ["O", 0.7079, 0.4864, 0.7441], ["O", 0.0839, 0.7663, 0.6921], ["O", 0.6409, 0.7128, 0.6649], ["O", 0.2042, 0.2378, 0.492], ["O", 0.6324, 0.5915, 0.8205], ["O", 0.4125, 0.1648, 0.6428], ["O", 0.6109, 0.1186, 0.8868], ["O", 0.3541, 0.9222, 0.4357], ["Al", 0.6098, 0.2502, 0.8517], ["O", 0.3213, 0.7663, 0.8987], ["O", 0.4334, 0.8127, 0.6595], ["O", 0.8315, 0.4903, 0.8704], ["Hf", 0.2774, 0.9909, 0.6098], ["O", 0.248, 0.7625, 0.4916], ["O", 0.8021, 0.3121, 0.5604], ["O", 0.5147, 0.5003, 0.6799], ["Hf", 0.673, 0.3048, 0.6016], ["O", 0.9064, 0.6477, 0.7204], ["O", 0.4917, 0.3745, 0.5887], ["O", 0.5267, 0.5202, 0.4962], ["Hf", 0.1583, 0.0992, 0.5275], ["O", 0.5765, 0.6181, 0.595], ["Al", 0.0978, 0.9663, 0.7864], ["O", 0.4479, 0.4915, 0.7641], ["O", 0.6488, 0.9318, 0.8247], ["O", 0.8513, 0.8605, 0.8824], ["Al", 0.7714, 0.9608, 0.6311], ["Al", 0.9382, 0.3287, 0.5359], ["O", 0.0187, 0.4219, 0.835], ["O", 0.5534, 0.1726, 0.5706], ["Al", 0.8732, 0.3426, 0.8512], ["O", 0.6769, 0.1885, 0.6494], ["Al", 0.3276, 0.8542, 0.7889], ["Hf", 0.5602, 0.8301, 0.7075], ["O", 0.4992, 0.0795, 0.4764], ["O", 0.9193, 0.3754, 0.4805], ["Hf", 0.4498, 0.5249, 0.5553], ["Al", 0.2638, 0.6789, 0.5978], ["Al", 0.241, 0.0678, 0.7281], ["O", 0.9107, 0.2182, 0.8795], ["O", 0.1344, 0.6364, 0.9833], ["O", 0.3329, 0.0367, 0.872], ["O", 0.1887, 0.1, 0.7841], ["O", 0.516, 0.7016, 0.9672], ["Al", 0.9254, 0.922, 0.9272], ["Al", 0.2885, 0.2424, 0.6767], ["Hf", 0.218, 0.919, 0.8922], ["Al", 0.0907, 0.3573, 0.6207], ["O", 0.0528, 0.2152, 0.9552], ["O", 0.8774, 0.6672, 0.8138], ["Al", 0.5683, 0.4305, 0.7285], ["Hf", 0.2654, 0.8106, 0.6913], ["O", 0.3837, 0.3723, 0.4547], ["Hf", 0.4492, 0.1011, 0.9184], ["Al", 0.9407, 0.7915, 0.8432], ["O", 0.4938, 0.8652, 0.4981], ["Al", 0.4033, 0.2372, 0.5909], ["O", 0.2581, 0.9918, 0.6749], ["O", 0.9565, 0.9154, 0.8092], ["O", 0.5825, 0.3869, 0.8814], ["O", 0.7447, 0.7518, 0.5002], ["O", 0.2663, 0.4841, 0.8659], ["Al", 0.9604, 0.5661, 0.8489], ["Hf", 0.406, 0.4066, 0.9087], ["Al", 0.1273, 0.7953, 0.5303], ["O", 0.8744, 0.0208, 0.6723], ["Hf", 0.5689, 0.0294, 0.536], ["O", 0.7186, 0.4441, 0.6353], ["Hf", 0.7644, 0.6438, 0.7629], ["O", 0.8434, 0.8174, 0.6395], ["O", 0.0522, 0.4116, 0.566], ["O", 0.293, 0.4771, 0.5354], ["O", 0.1944, 0.8854, 0.8284], ["Al", 0.1441, 0.5158, 0.536], ["O", 0.282, 0.0206, 0.948], ["O", 0.3983, 0.2463, 0.8775], ["O", 0.0705, 0.468, 0.6598], ["O", 0.7397, 0.091, 0.7749], ["O", 0.6059, 0.2726, 0.7299], ["O", 0.5108, 0.924, 0.9184], ["O", 0.5235, 0.1815, 0.8097], ["O", 0.9839, 0.0111, 0.7416], ["O", 0.8795, 0.3718, 0.9786], ["Hf", 0.8183, 0.8924, 0.5325], ["Al", 0.1711, 0.3701, 0.8404], ["Hf", 0.5483, 0.7946, 0.609], ["O", 0.0023, 0.1837, 0.543], ["O", 0.2064, 0.9048, 0.7486], ["O", 0.7262, 0.0267, 0.508], ["O", 0.306, 0.4637, 0.9565], ["O", 0.3757, 0.7012, 0.8152], ["O", 0.9883, 0.8507, 0.5361], ["Al", 0.3565, 0.5123, 0.6695], ["O", 0.743, 0.299, 0.8195], ["O", 0.4114, 0.9888, 0.7973], ["Al", 0.9706, 0.1178, 0.5943], ["O", 0.7853, 0.979, 0.947], ["O", 0.6213, 0.9525, 0.655], ["Al", 0.8442, 0.9737, 0.7713], ["O", 0.4616, 0.5851, 0.8926], ["O", 0.2405, 0.2989, 0.6244], ["Al", 0.5729, 0.0332, 0.7897], ["O", 0.0871, 0.0173, 0.4761], ["O", 0.7882, 0.8456, 0.7422], ["O", 0.316, 0.3858, 0.7019], ["O", 0.2309, 0.9176, 0.5442], ["Al", 0.0466, 0.1738, 0.9006], ["O", 0.0435, 0.6903, 0.8669], ["O", 0.6291, 0.7466, 0.8914], ["O", 0.1439, 0.6607, 0.5615], ["O", 0.8856, 0.8926, 0.4587], ["O", 0.5653, 0.9991, 0.7332], ["Al", 0.366, 0.837, 0.5297], ["O", 0.2633, 0.6246, 0.6918]]}, "definitions": "The barrier for holes is the channel's valence edge less the insulator's, and that for electrons is the insulator's conduction edge less the channel's. By our own rule, the glass's valence edge passes over one filled level for every 20 anions, which in oxides usually puts it 0.2 to 0.7 eV under the highest, and with nitrogen can put it further. Its conduction edge passes over up to as many empty levels that are spread over fewer than ten atoms.", "run_times": ["r²SCAN and HSE06 on the channel's crystal in our DFT code (8 atoms): 40 s on 16 vCPUs (AMD EPYC).", "melt, quench and vibrations of the glass with PET-MAD, 6 runs (108 atoms): 1,012 to 2,528 s each on 4 vCPUs (AMD EPYC, Intel Xeon).", "r²SCAN relaxation of the glass in our DFT code, 6 runs (108 atoms): 90 to 277 s each on 16 vCPUs (AMD EPYC, Intel Xeon).", "levels of the glass in our DFT code, once with HSE06 and twice with dielectric-dependent PBE0, 6 runs (108 atoms): 257 to 540 s each on 16 vCPUs (AMD EPYC, Intel Xeon).", "melt and quench of the insulator on the channel with PET-MAD, 10 runs (239 atoms): 541 to 3,159 s each on 16 vCPUs (AMD EPYC, Intel Xeon).", "r²SCAN relaxation of the stack in our DFT code, 10 runs (239 atoms): 146 to 323 s each on 16 vCPUs (AMD EPYC, Intel Xeon)."]}